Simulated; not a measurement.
{"subject": "Diffusion of one Y adatom on Zr(0001)", "series": ["Adatoms on Zr(0001), in which the adatom changes", "Y adatoms on metals' close-packed faces, in which the substrate's metal changes"], "substrate": "The cell has Zr₆₄ and one adatom, in 12.74 × 12.74 Å at 60°, and is 22.8 Å high. It was cut from the hcp crystal (a = 3.185 Å in PBEsol, and r²SCAN+rVV10's c/a of 1.589), with close-packed rows along x, and its lowest 32 atoms are held. The clean slab was relaxed in each semilocal method, also from one random shake, which found nothing lower by over 0.02 eV. No other reconstruction was tried, whatever the real face does.", "method": {"PBEsol": "Plane-wave PAW in the DFT code, with a cutoff of 420 eV (the middle of a smooth one), 3 × 3 k-points centred on Γ, Gaussian smearing of 0.15 eV extrapolated to zero, and a dipole correction. Sites and saddles were run without spin, unless a test of each found a lower magnetic state. Each site and saddle is converged to 0.03 eV/Å on DFT's own forces, and each saddle's DFT curvature along its path is negative or nearly zero, unless a doubt says otherwise. Forces had an SCF tolerance of 1e-6 eV an atom, which is looser than the default. Each energy had the default, and the program's search for lower electronic states. In a magnetic slab that search keeps the order of the slab's moments.", "r²SCAN+rVV10": "Converged in the same way at its own lattice constant (+1.5%), with a cutoff of 450 eV. Its points began at PBEsol's, and it had no search of its own for other sites or paths.", "RPBE": "Converged in the same way at its own lattice constant (+2.4%), with a cutoff of 420 eV. Its points began at PBEsol's, and it had no search of its own for other sites or paths.", "search": "The learned potential PET-MAD-S v1.6.0 and then PET-OMAD-S v1.0.0, corrected to this case's 28 PBEsol points, proposed the structures. From 6 unlike places it found 2 sites and traced 3 paths between sites, and 4 exchanges with one surface atom, of which DFT followed the lowest if it came within about 0.6 eV of the hops. Every energy here is DFT's, but which sites a saddle joins, and the stability of each point in other directions, rest on that corrected potential. An exchange that DFT didn't follow can still end far below the adatom's lowest site.", "left_out": "The energies have no zero-point or thermal part, and no spin–orbit coupling. The cell is neutral, and the surface has no defects but those named."}, "known_errors": ["Against 87 measured barriers on flat faces, mostly of metals, r²SCAN+rVV10's median error is 26% (0.08 eV), more often too high than too low, which misses our mark of 20%. Between cases that share an adatom or a substrate and differ by over 0.1 eV, it has the right order in 169 of 186 pairs, with a mean error of 47% of the mean difference. The measurements have errors too, and those of different laboratories sometimes differ severalfold. On the 67 that all three have, the median errors are 25% in r²SCAN+rVV10, 26% in PBEsol and 19% in RPBE.", "Against 26 measured adsorption energies of metal atoms, nearly all on metals, r²SCAN+rVV10's median error is 26% (0.53 eV; always guessing the measured median gives 15%), and it binds too strongly in 21. That misses our mark of 10%.", "A harder search from other starts, begun on another potential, was made for 24 random cases of this sort. It changed none of 31 barriers by over 0.03 eV, and 2 more had a value in only one of the searches. Rearranged structures are only met by chance, and it met one over 0.1 eV below the usual search's lowest in 1 of those cases. In one its lowest site was 1.6 eV (20%) higher.", "In 15 random cases on flat metals, two more layers with a finer k-mesh and more vacuum changed barriers by a mean of 0.01 eV (2% of their mean size) and at most 0.03 eV, and adsorption energies by a mean of 0.04 eV (1% or less of their mean size) and at most 0.14 eV. In 1 case the larger cell gave no barrier. In one more the two cells' lowest sites were unlike structures, 2.8 eV apart.", "In 11 random cases on flat metals, a wider cell changed barriers by a mean of 0.01 eV (3% of their mean size) and at most 0.07 eV, and adsorption energies by a mean of 0.04 eV (1% of their mean size) and at most 0.11 eV. In one more the two cells' lowest sites were unlike structures, 1.1 eV apart."], "meanings": "An adsorption energy is from the clean slab and the free atom, and is negative where the atom binds. A barrier for hopping is the highest saddle on the lowest route that was found from the adatom's lowest site to a copy of it, less that site's energy. A structure counts as rearranged, and not as a site, if an atom of the slab has left its place, or if the adatom lies over 2 Å below where it would touch the slab from above (by covalent radii).", "doubts": ["Some of these results are doubtful; see the notes after them."], "energies_eV": {"barrier for hopping, in the easiest direction": {"PBEsol": 0.019, "r²SCAN+rVV10": 0.111, "RPBE": 0.017}, "adsorption energy": {"PBEsol": -4.671, "r²SCAN+rVV10": -4.435, "RPBE": -3.781}}, "agreement_between_methods": ["The barrier for hopping spans 0.094 eV among these 3 methods, or 192% of their mean size.", "The adsorption energy spans 0.890 eV among these 3 methods, or 21% of their mean size.", "They agree on the sign of each energy that more than one of them gives."], "rates_per_second": {"about": "At 25, 100, 250 and 400 °C, for crossing one copy of that saddle from the site that its barrier counts from, by transition-state theory with no tunnelling or recrossing. Every method takes PBEsol's prefactors, which treat the adatom alone, on a held slab, as a quantum harmonic oscillator. The prefactors haven't been checked against measurements, and an error of 0.1 eV in a barrier changes a rate 49-fold at 25 °C and 5.6-fold at 400 °C.", "hopping, in the easiest direction": {"prefactor": "3.9e11, 3.9e11, 3.9e11, 3.9e11 (from vibrations of 0.7, 0.7 and 4.3 THz at the site, and 1.2 and 4.4 THz across the saddle)", "note": "The barrier is under 3 kT from 25 °C in PBEsol and RPBE, and from 250 °C in r²SCAN+rVV10. The motion is then no longer by separate hops, and the rate is only a scale.", "PBEsol": "1.9e11, 2.2e11, 2.6e11, 2.8e11", "r²SCAN+rVV10": "5.2e9, 1.2e10, 3.3e10, 5.8e10", "RPBE": "2.0e11, 2.3e11, 2.7e11, 2.9e11", "fastest_over_slowest": "39, 19, 8, 5.1"}}, "routes_in_PBEsol": {"barrier for hopping, in the easiest direction": "Routes of this height span the whole plane. On the corrected potential one of them has 1 move, of 3.2 Å, and advances by (-3.2, 0.0) Å."}, "sites_and_saddles_in_PBEsol": {"lowest site": {"place": "the site atop an atom", "nearest_neighbours_A": "1 Zr at 2.70", "height_over_the_clean_slab's_outermost_atom_A": 2.27, "most_displaced_atom_of_the_slab": "Zr, by 0.44 Å", "adatom's_Hirshfeld_moment_muB": 0.0, "change_in_the_work_function_eV": -0.64, "atoms_around_the_adatom_A": "Y 0.00 0.00 0.00; Zr 0.01 0.01 -2.70; Zr -1.52 -2.70 -2.18; Zr -3.10 0.04 -2.18; Zr 1.53 -2.70 -2.18; Zr -1.57 2.68 -2.18; Zr 3.11 0.04 -2.18; Zr 1.58 2.68 -2.18"}, "saddle of the hop": {"energy_over_the_lowest_site_eV": 0.019, "place": "0.3 Å from a bridge", "nearest_neighbours_A": "1 Zr at 3.01, 1 Zr at 3.02, 1 Zr at 3.32", "height_over_the_clean_slab's_outermost_atom_A": 2.38, "most_displaced_atom_of_the_slab": "Zr, by 0.20 Å", "adatom's_Hirshfeld_moment_muB": 0.0, "change_in_the_work_function_eV": -0.65, "adatom's_rough_share_of_the_motion_along_the_path": 0.75, "atoms_around_the_adatom_A": "Y 0.00 0.00 0.00; Zr -1.54 -0.32 -2.57; Zr 1.56 -0.32 -2.57; Zr 0.01 2.32 -2.37; Zr 0.01 -3.03 -2.25; Zr -3.17 2.41 -2.26; Zr 3.19 2.41 -2.26"}}, "clean_surface": {"work_function_eV": {"PBEsol": 4.28, "r²SCAN+rVV10": 4.06, "RPBE": 4.03}, "top_layer's_d_band_centre_from_the_Fermi_level_eV": {"PBEsol": {"Zr": 1.35}}, "largest_Hirshfeld_moment_of_an_atom_muB": {"PBEsol": 0.0, "r²SCAN+rVV10": 1.06, "RPBE": 0.62}}, "free_atom": {"moment_muB": {"PBEsol": 1.0, "r²SCAN+rVV10": 1.0, "RPBE": 1.0}}, "notes_on_the_results": {"doubts": ["At the saddle of the hop the curvature along the estimated path is +0.37 eV/Å² in PBEsol and +0.14 eV/Å² in RPBE, so it may be a shallow dip beside a slightly higher saddle.", "For the lowest site, saddle of the hop and clean slab, the program warned in RPBE that it couldn't confirm the electronic state as the lowest.", "The clean slab is magnetic in r²SCAN+rVV10 (up to 1.06 μB on an atom) and RPBE (up to 0.62 μB on an atom), but not in PBEsol. That magnetism may be an error of the functional, which its values then carry."]}, "run_times": ["r²SCAN+rVV10 relaxation of a bulk metal in the DFT code (2 atoms): 15 s on 8 vCPUs (AMD EPYC).", "r²SCAN+rVV10 relaxation of a clean slab (64 atoms): 4,417 s on 16 vCPUs (AMD EPYC).", "PBEsol relaxation of a bulk metal in the DFT code (2 atoms): 10 s on 8 vCPUs (AMD EPYC).", "PBEsol relaxation of a clean slab, 2 runs (64 atoms): 70 to 541 s each on 16 vCPUs (AMD EPYC).", "search for sites and paths on the learned potential PET-MAD-S v1.6.0 (65 atoms): 283 s on 8 vCPUs (Intel Xeon).", "PBEsol single points that steer the search in the DFT code, 6 runs (65 atoms): 10 to 23 s each on one H100.", "search for sites and paths on the learned potential PET-OMAD-S v1.0.0, corrected to the DFT points so far, 5 runs (65 atoms): 62 to 540 s each on 8 vCPUs (AMD EPYC, Intel Xeon).", "PBEsol points that settle a minimum, and its search for lower states, in the DFT code (65 atoms): 33 s on one H100.", "PBEsol points that settle a saddle, and its search for lower states, in the DFT code, 3 runs (65 atoms): 31 to 67 s each on one H100.", "PBEsol single point of a clean slab, with the search for lower states, in the DFT code (64 atoms): 431 s on 16 vCPUs (AMD EPYC).", "PBEsol states of a free atom in the DFT code (1 atoms): 35 s on 8 vCPUs (Intel Xeon).", "PBEsol single points for the adatom's vibrations in the DFT code, 2 runs (65 atoms): 20 s each on one H100.", "r²SCAN+rVV10 single point of a clean slab, with the search for lower states, in the DFT code (64 atoms): 990 s on 16 vCPUs (AMD EPYC).", "r²SCAN+rVV10 states of a free atom in the DFT code (1 atoms): 132 s on 8 vCPUs (Intel Xeon).", "r²SCAN+rVV10 points that settle a minimum, and its search for lower states, in the DFT code (65 atoms): 67 s on one H100.", "r²SCAN+rVV10 points that settle a saddle, and its search for lower states, in the DFT code (65 atoms): 123 s on one H100.", "RPBE relaxation of a bulk metal in the DFT code (2 atoms): 9 s on 8 vCPUs (AMD EPYC).", "RPBE relaxation of a clean slab, 2 runs (64 atoms): 153 to 916 s each on 16 vCPUs (Intel Xeon).", "RPBE single point of a clean slab, with the search for lower states, in the DFT code (64 atoms): 1,692 s on 16 vCPUs (Intel Xeon).", "RPBE states of a free atom in the DFT code (1 atoms): 20 s on 8 vCPUs (AMD EPYC).", "RPBE points that settle a minimum, and its search for lower states, in the DFT code (65 atoms): 57 s on one H100.", "RPBE points that settle a saddle, and its search for lower states, in the DFT code (65 atoms): 114 s on one H100."]}